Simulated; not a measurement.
{"formula": "La2CuSi3", "space_group": "Imm2", "property": "Bader charges", "method": {"name": "r²SCAN, with Bader's analysis of the density", "program": "our DFT code", "known_error": "In our tests on over 100 crystals, our DFT code's and VASP's mean charges of an element differed by 0.01 e in the median, and by about 0.3 e at most, in perchlorates, where our DFT code's match a calculation with all the electrons."}, "notes": ["Sites are numbered by element in the order of the structure's list, and are given only where an element's atoms differ by 0.05 e or more.", "A Bader charge is not an oxidation state: in a salt it's usually smaller, and in an alloy it also counts how the atoms share the space.", "Our own script averages the atoms' charges, and gives any maximum of the density on a bond between two like atoms of a non-metal or metalloid to those atoms.", "Electrons between the atoms, as in an electride, count as an atom's unless the density has a maximum there."], "caution": "The crystal's structure or ground state is in some doubt; see the notes after the results.", "structure": {"cell": {"a": 4.214, "b": 4.295, "c": 14.147}, "sites": [["La", "2a", 0, 0, 0], ["La", "2b", 0, 0.5, 0.2538], ["Cu", "2a", 0, 0, 0.5878], ["Si", "2a", 0, 0, 0.4217], ["Si", "2b", 0, 0.5, 0.6663], ["Si", "2b", 0, 0.5, 0.8342]], "relaxed_in": "r²SCAN", "starting_structure": "a guess, made by putting other elements into another crystal's structure, and relaxing or resizing it with learned potentials"}, "values": {"mean_charges_e": {"La": 1.46, "Cu": -0.57, "Si": -0.78}, "charges_of_unlike_sites_e": {"Si1": -0.75, "Si2": -0.76, "Si3": -0.84}, "mean_basin_volumes_Å3": {"La": 22.1, "Cu": 18.2, "Si": 21.8}}, "ground_state": {"method": "r²SCAN", "program": "our DFT code", "energy_above_hull_meV_per_atom": 49, "magnetic_order": "ferromagnetic", "kind_of_order_is_decided_in_this_method": false}, "notes_on_the_results": {"notes": ["The remaining notes are on the crystal's structure and ground state.", "The crystal lies 49 meV per atom above another structure of this formula, one from Alexandria in space group Fmmm.", "The magnetic order is undecided, since the lowest states are too close to rank with confidence. DFT often gives a metal weak moments that the real one lacks, so this one's may not be real."]}, "run_times": {"this_property": ["Our DFT code, r²SCAN single point with Bader charges (6 atoms, 768 k-points, spin-polarised): 66 s on 16 vCPUs (Intel Xeon)."]}}